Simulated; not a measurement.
{"formula": "LaZn6Ga2", "space_group": "P4/mmm", "property": "relaxed structure and formation energy", "method": {"name": "r²SCAN", "program": "dft", "known_error": "On alloys and other crystals with few anions or none in our tests, it missed measured formation enthalpies by 0.05 eV per atom and volumes by 1.5% on average. Its competing phases and elements may have used any of our builds. Put on one zero, their energies agreed within 0.13 meV per atom in nine of ten, but about one magnetic run in fifty ended in another state."}, "notes": ["A learned potential took the relaxation's first steps, and DFT finished it. No distortion of lower symmetry was looked for, except any that an order of spins or orbitals brings, so the crystal may be unstable against one.", "The hull is built from a list of measured and predicted phases of these elements, in the same method. Most of those were relaxed by a learned potential and then loosely by DFT, which in a few left the potential's cell as it was.", "The states at the Fermi level are averaged over about 0.1 eV.", "A label such as Zn1 counts that element's sites, in the structure's order.", "The formation energy is relative to double hcp La, hcp Zn and α-Ga.", "Our list of phases has no other structure of this formula, so none was compared."], "values": {"formation_energy_eV_per_atom": -0.289, "energy_above_hull_meV_per_atom": 63, "cohesive_energy_eV_per_atom": 2.34, "band_gap_eV": 0.0, "states_at_fermi_level_per_eV_per_atom": 0.24, "unenhanced_sommerfeld_coefficient_mJ_per_K2_per_mol_of_atoms": 0.57, "density_g_per_cm3": 7.22, "volume_Å3_per_atom": 17.13, "magnetic_order": "none", "dimensions_of_bonding": 3, "is_polar": false, "nearest_neighbours_Å": {"Zn–Ga": 2.53, "Zn–Zn": 2.69, "La–Ga": 3.23}, "neighbours": {"La": "8 Ga at 3.23 Å and 8 Zn at 3.42 Å", "Zn1": "12 Zn (8 at 2.69 and 4 at 2.96 Å) [cuboctahedron]", "Zn2": "12 Zn (8 at 2.69 and 4 at 2.96 Å)", "Zn3": "2 Ga at 2.53 Å, 8 Zn (4 at 2.69 and 4 at 2.96 Å) and 2 La at 3.42 Å [1 more Zn at 3.37 Å]", "Ga": "4 Zn at 2.53 Å, 1 Ga at 2.56 Å and 4 La at 3.23 Å [1 more Zn at 3.11 Å]"}, "lowest_mixture_of_other_formulas": [{"formula": "LaZn13", "space_group": "Fm-3c", "share_of_atoms": 0.66, "formation_energy_eV_per_atom": -0.249, "structure_is_from": "the Materials Project"}, {"formula": "LaZnGa3", "space_group": "I4mm", "share_of_atoms": 0.269, "formation_energy_eV_per_atom": -0.589, "structure_is_from": "Alexandria"}, {"formula": "LaGa6", "space_group": "C2/m", "share_of_atoms": 0.071, "formation_energy_eV_per_atom": -0.419, "structure_is_from": "our own calculations"}], "energy_above_that_mixture_meV_per_atom": 63}, "structure": {"cell": {"a": 4.191, "c": 8.779}, "sites": [["La", "1a", 0, 0, 0], ["Zn", "1b", 0, 0, 0.5], ["Zn", "1d", 0.5, 0.5, 0.5], ["Zn", "4i", 0, 0.5, 0.308], ["Ga", "2h", 0.5, 0.5, 0.1456]], "relaxed_in": "r²SCAN", "before_relaxation": {"source": "a calculated one from the Alexandria database", "space_group": "P4/mmm", "cell": {"a": 4.214, "c": 8.958}, "sites": [["La", "1a", 0, 0, 0], ["Zn", "1b", 0, 0, 0.5], ["Zn", "1d", 0.5, 0.5, 0.5], ["Zn", "4i", 0, 0.5, 0.3045], ["Ga", "2h", 0.5, 0.5, 0.1408]]}}, "notes_on_the_results": {"notes": ["No lower state came from starting with parallel spins."]}, "run_times": {"relaxation_and_ground_state": ["The learned potential PET-MAD, first guess at the structure, which DFT may not use (9 atoms): 11 s on 4 vCPUs (AMD EPYC).", "r²SCAN single point, 5 runs (9 atoms): from 8 s (196 k-points, light settings) to 17 s (576 k-points) on 4 vCPUs (AMD EPYC), summing to 63 s.", "r²SCAN relaxation (9 atoms, 216 k-points, 7 steps): 19 s on 4 vCPUs (AMD EPYC).", "r²SCAN relaxation (9 atoms, 576 k-points, 4 steps): 10 s on 16 vCPUs (AMD EPYC).", "r²SCAN single point with band energies (9 atoms, 294 k-points, bands at 148 k-points): 8 s on 16 vCPUs (AMD EPYC).", "Together these used 11 vCPU-minutes."]}}